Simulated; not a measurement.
{"formula": "Sr4CoIr3O12", "space_group": "P-1", "property": "relaxed structure and formation energy", "method": {"name": "r²SCAN+U (U = 2.3 eV on Co)", "program": "our DFT code", "known_error": "On oxides and halides with a U in our tests, it missed measured formation enthalpies by 0.03 eV per atom and volumes by 1% on average. Its competing phases and elements may have used any of our builds. Put on one zero, their energies agreed within 0.13 meV per atom in nine of ten, but about one magnetic run in fifty ended in another state."}, "notes": ["A learned potential took the relaxation's first steps, and DFT finished it. No distortion of lower symmetry was looked for, except any that an order of spins or orbitals brings, so the crystal may be unstable against one.", "The values with spin–orbit coupling rest on a further run, with no atom moved and the spins started along c. All the others leave it out. In our tests on six compounds, our DFT code and VASP differed by 0.01 eV per atom on average in the coupling's effect on the formation energy.", "The hull is built from a list of measured and predicted phases of these elements, in the same method. Most of those were relaxed by a learned potential and then loosely by DFT, which in a few left the potential's cell as it was.", "The energies of the metals with a U, and of O₂, F₂ and Cl₂, each have a shift that is fitted to measured formation enthalpies.", "A label such as Sr1 counts that element's sites, in the structure's order.", "The formation energy is relative to fcc Sr (ferromagnetic in r²SCAN, unlike the real metal; the moments lower that metal by about 8 meV per Sr atom), Co's fitted energy, fcc Ir and O₂'s fitted energy.", "Our list of phases has no other structure of this formula, so none was compared.", "The relaxed crystal is itself among the listed phases, one from the Materials Project.", "The magnetic orders were compared without spin–orbit coupling, which is strong on Ir, and can change which is lowest.", "r²SCAN+U can choose the wrong magnetic order, or give one to a crystal that really has none."], "caution": "Some of these results are doubtful; see the notes after them.", "structure": {"cell": {"a": 5.619, "b": 5.569, "c": 7.846, "alpha": 90.8, "beta": 90.16, "gamma": 89.98}, "sites": [["Sr", "2i", 0.0046, 0.5205, 0.2405], ["Sr", "2i", 0.5043, 0.0166, 0.2399], ["Co", "1a", 0, 0, 0], ["Ir", "1b", 0, 0, 0.5], ["Ir", "1e", 0.5, 0.5, 0], ["Ir", "1h", 0.5, 0.5, 0.5], ["O", "2i", 0.0452, 0.0043, 0.7425], ["O", "2i", 0.1932, 0.3051, 0.4764], ["O", "2i", 0.2485, 0.2639, 0.0232], ["O", "2i", 0.2662, 0.7533, 0.0257], ["O", "2i", 0.3039, 0.8071, 0.4722], ["O", "2i", 0.4403, 0.507, 0.7514]], "relaxed_in": "r²SCAN+U (U = 2.3 eV on Co)", "before_relaxation": {"source": "a calculated one from the Materials Project", "space_group": "P-1", "cell": {"a": 5.602, "b": 5.663, "c": 7.953, "alpha": 90.31, "beta": 90.04, "gamma": 90.14}, "sites": [["Sr", "2i", 0.0125, 0.5417, 0.2401], ["Sr", "2i", 0.4959, 0.0362, 0.2412], ["Co", "1a", 0, 0, 0], ["Ir", "1b", 0, 0, 0.5], ["Ir", "1e", 0.5, 0.5, 0], ["Ir", "1h", 0.5, 0.5, 0.5], ["O", "2i", 0.0568, 0.0084, 0.7418], ["O", "2i", 0.2029, 0.2955, 0.461], ["O", "2i", 0.223, 0.288, 0.0278], ["O", "2i", 0.2913, 0.7786, 0.0335], ["O", "2i", 0.2994, 0.7983, 0.4636], ["O", "2i", 0.4233, 0.5157, 0.7505]]}}, "values": {"formation_energy_eV_per_atom": -1.96, "energy_above_hull_meV_per_atom": 22, "band_gap_eV": 0.0, "states_at_fermi_level_per_eV_per_atom": 0.15, "unenhanced_sommerfeld_coefficient_mJ_per_K2_per_mol_of_atoms": 0.36, "density_g_per_cm3": 7.97, "volume_Å3_per_atom": 12.27, "magnetic_order": "ferromagnetic", "kind_of_order_is_decided_in_this_method": true, "net_moment_μB_per_formula_unit": 8.0, "formation_energy_with_spin_orbit_eV_per_atom": -1.977, "band_gap_with_spin_orbit_eV": 0.0, "states_at_fermi_level_with_spin_orbit_per_eV_per_atom": 0.37, "dimensions_of_bonding": 3, "is_polar": false, "nearest_neighbours_Å": {"Ir–O": 1.92, "Co–O": 2.03, "Sr–O": 2.45}, "neighbours": {"Sr1": "10 O at 2.46 to 2.98 Å [1 more O at 3.12 Å]", "Sr2": "11 O at 2.45 to 3.09 Å [1 more O at 3.34 Å]", "Co": "6 O (2 at 2.03 and 4 at 2.04 Å) [CoO₆ octahedron]", "Ir1": "6 O (2 at 1.92 and 4 at 2.03 Å) [IrO₆ octahedron]", "Ir2": "6 O (4 at 1.94 and 2 at 1.98 Å) [IrO₆ octahedron]", "Ir3": "6 O (2 at 2.00, 2 at 2.04 and 2 at 2.05 Å) [IrO₆ octahedron]", "O1, O3 and O4": "1 Ir at 1.92 to 1.94 Å, 1 Co at 2.03 to 2.04 Å (Ir–O–Co 165 to 169°) and 4 Sr at 2.54 to 3.09 Å", "O2": "2 Ir at 2.03 and 2.04 Å (153° apart) and 3 Sr (1 at 2.46, 1 at 2.66 and 1 at 3.00 Å)", "O5 and O6": "2 Ir at 1.98 to 2.05 Å (152 to 160° apart) and 3 Sr at 2.45 to 2.93 Å"}, "shortest_distances_of_other_pairs_Å": {"Sr–Co": 3.29, "Sr–Ir": 3.31, "Sr–Sr": 3.77, "Co–Ir": 3.92, "Ir–Ir": 3.92}, "lowest_mixture_of_other_formulas": [{"formula": "SrIrO3", "space_group": "Cmcm", "share_of_atoms": 0.5, "formation_energy_eV_per_atom": -1.934, "structure_is_by_analogy": true}, {"formula": "Sr2CoIrO6", "space_group": "C2/m", "share_of_atoms": 0.5, "formation_energy_eV_per_atom": -2.03, "structure_is_from": "OQMD"}], "energy_above_that_mixture_meV_per_atom": 22}, "notes_on_the_results": {"notes": ["The states at the Fermi level are averaged over about 0.1 eV. Its bands overlap so little that this average may be what gives it most of them, so they and the Sommerfeld coefficient are only rough.", "Through its 10 O, Sr1 shares faces with 5 Sr, 2 Co and 2 Ir, edges with 1 Sr and 4 Ir, and corners with 8 Sr. Through its 11 O, Sr2 shares faces with 5 Sr, 2 Co and 4 Ir, edges with 1 Sr and 2 Ir, and corners with 10 Sr. Through its 6 O, Co shares faces with 8 Sr, and corners with 6 Ir. Through its 6 O, Ir1 shares faces with 4 Sr, edges with 4 Sr, and corners with 2 Co and 4 Ir (Ir–O–Ir 152 to 153°). Through its 6 O, Ir2 shares faces with 6 Sr, edges with 2 Sr, and corners with 4 Co and 2 Ir (Ir–O–Ir 160°). Through its 6 O, Ir3 shares faces with 2 Sr, edges with 6 Sr, and corners with 6 Ir (Ir–O–Ir 152 to 160°).", "Occupations of the d shells' natural orbitals, out of 1 for each spin, with U = 2.3 eV on Co: Co, majority 1.00 × 3, 0.98 × 2 and minority 0.95, 0.93, 0.13 × 2, 0.08.", "The electrons with a U may settle in several states, and this is the lowest that a search found in this cell.", "It has no gap, as the valence and conduction bands overlap, by at least 0.14 eV.", "With spin–orbit coupling it has no gap, as the valence and conduction bands, of both spins together, overlap by at least 0.24 eV. Without it there is none, as they overlap by at least 0.14 eV. The two overlaps come from different k-points, so a change in them needn't all be the coupling's.", "The crystal comes out as a metal with its U, which suits insulators: a U favours moments, and an order of charges or orbitals that would open a gap can be missed."]}, "run_times": {"relaxation_and_ground_state": ["The learned potential PET-OMat, first guess at the structure, which DFT may not use (20 atoms): 8 s on 4 vCPUs (Intel Xeon).", "Our DFT code, r²SCAN+U single point, 5 runs (20 atoms, spin-polarised): from 13 s (24 k-points, light settings) to 36 s (36 k-points) on 4 vCPUs, summing to 2.0 min.", "Our DFT code, r²SCAN+U single point, 36 runs: from 12 s (20 atoms, 108 k-points, light settings) to 6.8 min (80 atoms, 112 k-points, spin-polarised) on 16 vCPUs (AMD EPYC), summing to 57 min.", "Our DFT code, r²SCAN+U search for the lowest filling of the orbitals, 2 runs (20 atoms, 12 k-points, spin-polarised, light settings): 51 s to 9.8 min each on 4 vCPUs (Intel Xeon).", "Our DFT code, r²SCAN+U relaxation, 3 runs (spin-polarised): from 1.9 min (20 atoms, 150 k-points, 9 steps) to 7.6 min (80 atoms, 48 k-points, 7 steps) on 16 vCPUs (AMD EPYC), summing to 14 min.", "Our DFT code, r²SCAN+U relaxation (20 atoms, 150 k-points, 7 steps): 3.3 min on 4 vCPUs (Intel Xeon Platinum 8488C).", "Our DFT code, r²SCAN+U single point, 9 runs (spin-polarised, light settings): from 38 s (20 atoms, 108 k-points) to 3.2 min (40 atoms, 60 k-points) on 16 vCPUs (AMD EPYC), summing to 16 min.", "Our DFT code, r²SCAN+U single point with band energies, 5 runs (20 atoms, 448 k-points, spin-polarised): from 69 s (bands at 74 k-points) to 1.8 min (bands at 454 k-points) on 16 vCPUs (AMD EPYC), summing to 6.7 min.", "Our DFT code, r²SCAN+U single point with density of states (20 atoms, 72 k-points, 576-point k-mesh for the density of states, spin-polarised): 54 s on 16 vCPUs (AMD EPYC).", "Our DFT code, r²SCAN+U+SOC single point with density of states (20 atoms, 72 k-points, 576-point k-mesh for the density of states): 12 min on 16 vCPUs (AMD EPYC).", "Our DFT code, r²SCAN+U+SOC single point with band energies (20 atoms, 72 k-points, bands at 21 k-points): 4.2 min on 16 vCPUs (AMD EPYC).", "Together these used 30 vCPU-hours."]}}